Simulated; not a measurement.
{"formula": "Ca5VO6", "space_group": "C2/m", "property": "band gap", "method": {"name": "HSE06, without phonons or spin–orbit coupling", "program": "dft", "known_error": "In our tests on seven magnetic oxides of Ti or V, HSE06's gap was 0.9 to 2.2 eV wider than the measured one."}, "notes": ["Whether the gap is direct is judged in the zone of the magnetic cell, which is twice as large as the crystal's primitive cell and folds its bands.", "Excitations within a partly filled d shell can absorb light far below this gap.", "The remaining notes are on the crystal's structure and ground state.", "r²SCAN+U can choose the wrong magnetic order, or give one to a crystal that really has none."], "caution": "The crystal's structure or ground state is in some doubt; see the notes after the results.", "structure": {"cell": {"a": 5.771, "b": 9.993, "c": 5.762, "beta": 109.48}, "sites": [["Ca", "2a", 0, 0, 0], ["Ca", "4g", 0, 0.3354, 0], ["Ca", "4h", 0, 0.167, 0.5], ["V", "2d", 0, 0.5, 0.5], ["O", "4i", 0.259, 0, 0.7425], ["O", "8j", 0.2426, 0.339, 0.7447]], "relaxed_in": "r²SCAN+U (U = 1 eV on V)", "starting_structure": "a calculated one from the Alexandria database"}, "values": {"band_gap_eV": 3.22, "gap_type": "indirect, but nearly direct", "least_direct_gap_eV": 3.25, "sizes_of_the_largest_moments_within_atomic_spheres_μB": {"V": 2.32}}, "ground_state": {"method": "r²SCAN+U", "program": "dft", "energy_above_hull_meV_per_atom": 28, "band_gap_eV": 2.38, "magnetic_order": "antiferromagnetic"}, "notes_on_the_results": {"notes": ["The remaining notes are on the crystal's structure and ground state.", "The lowest calculated mixture of competing phases rests on the fitted energy of V, with which that metal's compounds are usually off by 0.1 eV for each of its atoms, and seldom by over 0.3. Alloys and other metal-rich compounds of V are left out in r²SCAN+U, and one of them might lower the mixture."]}, "run_times": {"this_property": ["HSE06 single point with band energies (24 atoms, 30 k-points, bands at 4 k-points, spin-polarised): 4.9 min on 16 vCPUs (AMD EPYC)."]}}